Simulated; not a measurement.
{"formula": "Th6Cd23", "space_group": "Fm-3m", "property": "Bader charges", "method": {"name": "r²SCAN, with Bader's analysis of the density", "program": "our DFT code", "known_error": "In our tests on over 100 crystals, our DFT code's and VASP's mean charges of an element differed by 0.01 e in the median, and by about 0.3 e at most, in perchlorates, where our DFT code's match a calculation with all the electrons."}, "notes": ["Sites are numbered by element in the order of the structure's list, and are given only where an element's atoms differ by 0.05 e or more.", "A Bader charge is not an oxidation state: in a salt it's usually smaller, and in an alloy it also counts how the atoms share the space.", "Our own script averages the atoms' charges, and gives any maximum of the density on a bond between two like atoms of a non-metal or metalloid to those atoms.", "Electrons between the atoms, as in an electride, count as an atom's unless the density has a maximum there.", "The values leave out spin–orbit coupling."], "caution": "The crystal's structure or ground state is in some doubt; see the notes after the results.", "structure": {"cell": {"a": 14.019}, "sites": [["Th", "24e", 0.3063, 0, 0], ["Cd", "4a", 0, 0, 0], ["Cd", "24d", 0, 0.25, 0.25], ["Cd", "32f", 0.1203, 0.1203, 0.1203], ["Cd", "32f", 0.3315, 0.3315, 0.3315]], "relaxed_in": "r²SCAN", "starting_structure": "a calculated one from the Materials Project"}, "values": {"mean_charges_e": {"Th": 1.15, "Cd": -0.3}, "charges_of_unlike_sites_e": {"Cd1": -0.03, "Cd2": -0.34, "Cd3": -0.18, "Cd4": -0.42}, "mean_basin_volumes_Å3": {"Th": 29.3, "Cd": 22.3}}, "ground_state": {"method": "r²SCAN", "program": "our DFT code", "energy_above_hull_meV_per_atom": 18, "magnetic_order": "ferromagnetic"}, "notes_on_the_results": {"notes": ["The remaining notes are on the crystal's structure and ground state.", "DFT often gives a metal weak moments that the real one lacks, so this one's may not be real."]}, "run_times": {"this_property": ["Our DFT code, r²SCAN single point with Bader charges (29 atoms, 5×5×5 k-mesh, spin-polarised): 79 s on 16 vCPUs (Intel Xeon)."]}}